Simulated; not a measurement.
{"material": "amorphous SiO₂/largely crystalline HfO₂ with an oxide layer of 75% Be and 25% Y", "family": "dipole layers between amorphous silica and largely crystalline hafnia", "design": {"dopant": "Be", "codopant": "Y", "share": 25}, "added_cations_1e14_per_cm2": {"Be": 5.44, "Y": 1.81}, "method": "Learned potentials made this structure. NEP89 quenched the two films, and PET-MAD relaxed them, and then, with every mass set to 25 u, melted the middle of the stack at 5000 K, held it at 3200 K for 4.5 ps, cooled it to 1400 K in 9 ps and then to 100 K, and relaxed it. r²SCAN at 500 eV (PAW, Γ point, dipole correction) then relaxed it for up to 12 steps, towards 0.12 eV/Å. Atoms tagged 0 stayed where the potentials put them, and those tagged 2 moved as one body. The undoped stacks' and crystalline oxides' values were calculated beforehand in the DFT code, with the same PAW files. A threshold shift is the vacuum step of a blank, which is the same stack with a layer of HfO₂, less this stack's.", "check_against_measurements": "This method missed its check: for six elements, differences between mean shifts were 0.32 V off, where 0.25 was allowed and predicting no change gives 0.44. That supports a large change's direction, and not its size. The other quantities are unchecked. No measured shift was compared for Be. Measured with Y alone, in other stacks: −0.14 V for 0.1 nm of its oxide, and −0.22 V for 0.7 nm (Zheng et al., IEEE Transactions on Electron Devices, 2022).", "limits": "There is no silicon channel, gate metal or fixed charge, and the layer was put at the interface by hand. The potentials have no explicit long-range electrostatics. PET-MAD's energies favour large dipoles more than r²SCAN's do, so it probably exaggerates differences between layers. The slab's free faces can set its gap. The melt's height is fixed by an assumed volume for each oxide, which the added thickness mostly repeats.", "note": "This is one small glass. Its step scatters from glass to glass by 0.6 to 1.2 V, depending on the layer, so only the mean of many is a prediction. A state's shares are as the DFT code divides it among the atoms, and another division would give other shares.", "zero_of_the_shifts": "The blank only adds HfO₂ to HfO₂, which should shift nothing, yet its vacuum step lies 0.26 ± 0.05 V from that of the stack with no layer, for an unknown cause. So the zero of these shifts is unsure by about that much, and those from the blank were mostly more negative than the measured ones. This layer's mean shift is negative from the blank and positive from the stack with no layer, so the calculation doesn't show which way it moves a threshold.", "threshold_shift_of_all_cells_V": {"mean": -0.084, "standard_error": 0.073, "cells": 128, "mean_from_the_stack_with_no_layer": 0.18}, "r2SCAN": {"vacuum_step_hafnia_less_silica_eV": -0.761, "slab_gap_eV": 4.201, "highest_filled_state_shares": {"O": 0.94, "Si": 0.0, "Hf": 0.06, "Be": 0.0, "Y": 0.0}, "lowest_empty_state_shares": {"O": 0.43, "Si": 0.01, "Hf": 0.53, "Be": 0.01, "Y": 0.02}, "threshold_shift_V": -0.608, "largest_force_left_eV_per_angstrom": 0.352, "dopants": {"Be": {"effective_coordination_number": 3.4, "oxygen_bond_angstrom": 1.607, "share_of_its_oxygens_on_Si": 0.33, "share_of_its_oxygens_on_Hf": 0.67}, "Y": {"effective_coordination_number": 5.23, "oxygen_bond_angstrom": 2.295, "share_of_its_oxygens_on_Si": 0.33, "share_of_its_oxygens_on_Hf": 0.67}}, "Si_O_Si_bridges": 43, "oxygens_on_one_Si": 10, "O_O_bonds": 0}, "structure_from_the_learned_potentials": {"cell_angstrom": [10.5, 10.5, 28.0], "elements": "O O Si O O O O Si Si O O Si O O O Si O O Si Si Si O O Si O O O Si O O Si Si O O O O O Si Si O O O Si Si O O Si O O Si O O O O O O O O O Si O Si Si O O O O Si Si O O Si Hf O O O Hf Hf O O O Hf O Hf O Hf Hf O O Hf Hf O O O O Hf O O O O Hf Hf O Hf Hf O O O O O O O O O Hf Hf Hf Hf O O O O O Hf O O Hf O O O O Hf O O O Hf Hf O O O Hf O O O Be Be O O O Be O Y O Y Be O Be O O Be O", "tags": "10001011101011000110110111110011001110110101000100010101111001010000100011221212111121222222212221121212211211221112122212211111111212221122122111111111111111111", "positions_angstrom": [[9.497, 2.444, 10.65], [0.514, 7.755, 8.099], [7.578, 5.099, 6.137], [5.448, 2.96, 7.491], [10.155, 10.403, 11.148], [6.96, 9.418, 5.92], [9.031, 7.996, 11.754], [8.586, 6.239, 13.936], [2.655, 0.534, 9.568], [1.35, 4.02, 5.553], [4.644, 9.398, 12.966], [0.034, 3.964, 6.537], [1.306, 1.42, 9.756], [5.78, 8.862, 15.264], [3.249, 5.728, 5.783], [6.077, 6.374, 8.391], [7.47, 6.648, 5.564], [9.915, 6.17, 9.936], [10.261, 1.136, 10.092], [3.808, 7.034, 6.547], [7.969, 2.563, 11.182], [8.183, 2.459, 12.807], [5.039, 7.69, 5.718], [8.185, 1.099, 13.768], [0.99, 7.314, 11.676], [7.871, 9.571, 10.219], [6.927, 1.404, 10.695], [5.816, 4.55, 10.659], [6.71, 7.757, 7.824], [0.316, 5.029, 7.729], [6.645, 0.034, 9.84], [4.149, 9.346, 11.4], [4.504, 6.445, 7.921], [2.979, 3.756, 7.624], [8.759, 5.166, 15.167], [3.064, 0.025, 11.059], [9.481, 5.69, 12.634], [4.164, 3.02, 8.448], [9.989, 6.738, 11.463], [6.855, 1.262, 14.64], [4.05, 3.232, 5.3], [1.997, 6.175, 9.543], [5.555, 2.891, 5.885], [8.811, 9.554, 11.52], [9.461, 0.794, 8.731], [3.743, 1.508, 8.857], [9.966, 0.881, 7.202], [5.346, 9.73, 10.364], [0.534, 10.145, 6.889], [2.902, 4.169, 6.033], [2.411, 9.718, 8.628], [6.023, 6.032, 9.982], [6.595, 4.036, 5.373], [7.321, 3.924, 10.648], [0.008, 2.388, 6.925], [1.389, 6.606, 14.73], [5.393, 4.477, 12.231], [2.798, 5.551, 12.06], [3.502, 7.908, 11.014], [0.559, 6.25, 8.74], [9.084, 4.483, 5.972], [0.319, 7.751, 15.164], [1.488, 8.949, 7.543], [4.673, 3.774, 9.798], [8.576, 0.774, 6.392], [6.12, 1.372, 5.71], [6.996, 5.216, 7.673], [7.029, 0.372, 6.646], [2.389, 6.719, 11.047], [2.605, 8.134, 6.657], [6.599, 0.377, 8.27], [6.583, 7.89, 6.2], [1.646, 1.883, 17.377], [0.298, 7.378, 16.805], [6.463, 5.509, 22.692], [1.544, 0.261, 20.886], [6.844, 2.03, 17.432], [2.655, 9.008, 21.167], [5.937, 3.82, 16.744], [9.321, 3.759, 20.687], [3.915, 2.266, 13.786], [1.774, 5.697, 17.329], [0.315, 0.337, 16.982], [9.688, 3.734, 18.619], [4.021, 2.011, 22.656], [1.681, 9.129, 17.393], [0.069, 0.258, 22.273], [4.074, 0.262, 20.692], [9.27, 2.011, 22.647], [2.658, 2.011, 21.176], [7.905, 5.508, 21.164], [9.268, 5.514, 22.643], [6.465, 9.004, 22.692], [5.637, 1.85, 18.916], [1.212, 2.009, 22.7], [5.32, 0.255, 22.277], [4.072, 3.758, 20.692], [8.155, 8.998, 19.02], [8.059, 7.382, 16.977], [6.791, 3.756, 20.885], [4.232, 7.292, 18.558], [5.318, 7.256, 22.27], [0.176, 9.009, 18.752], [5.319, 3.757, 22.277], [7.907, 2.008, 21.169], [8.117, 5.452, 18.852], [2.888, 5.711, 18.945], [1.542, 3.759, 20.886], [8.019, 0.212, 17.107], [5.405, 9.016, 18.433], [9.319, 7.258, 20.68], [6.791, 0.257, 20.882], [8.484, 3.502, 17.024], [1.51, 1.656, 15.191], [2.915, 5.539, 14.052], [0.066, 3.759, 22.275], [6.789, 9.064, 17.013], [2.655, 5.51, 21.17], [1.211, 5.511, 22.694], [9.323, 0.262, 20.685], [0.136, 5.597, 18.637], [4.069, 7.256, 20.686], [6.464, 2.005, 22.696], [4.325, 0.409, 18.58], [8.228, 1.995, 19.037], [0.761, 3.76, 16.946], [9.422, 0.246, 18.593], [8.167, 10.25, 12.845], [9.393, 7.6, 14.44], [2.869, 7.482, 17.028], [0.21, 1.989, 18.804], [0.066, 7.258, 22.267], [5.635, 6.388, 17.483], [1.538, 7.259, 20.875], [4.021, 9.007, 22.642], [7.905, 9.008, 21.162], [7.328, 5.375, 16.984], [2.915, 9.064, 19.041], [6.789, 7.258, 20.875], [1.213, 9.006, 22.692], [9.427, 7.351, 18.549], [9.27, 9.009, 22.637], [4.02, 5.511, 22.647], [5.511, 0.55, 16.806], [5.114, 8.21, 14.0], [0.395, 0.405, 15.296], [4.915, 4.546, 14.486], [9.585, 1.206, 14.616], [7.031, 6.394, 13.67], [4.808, 3.483, 13.369], [2.874, 1.869, 18.93], [4.887, 0.431, 14.724], [1.683, 3.859, 13.985], [10.243, 3.418, 14.917], [5.63, 5.73, 13.551], [3.189, 4.783, 16.199], [2.425, 2.521, 14.232], [4.484, 6.846, 13.8], [0.889, 9.272, 15.171], [4.68, 4.4, 16.028], [2.933, 0.199, 16.961]]}, "structure_after_r2SCAN": {"cell_angstrom": [10.5, 10.5, 28.0], "elements": "O O Si O O O O Si Si O O Si O O O Si O O Si Si Si O O Si O O O Si O O Si Si O O O O O Si Si O O O Si Si O O Si O O Si O O O O O O O O O Si O Si Si O O O O Si Si O O Si Hf O O O Hf Hf O O O Hf O Hf O Hf Hf O O Hf Hf O O O O Hf O O O O Hf Hf O Hf Hf O O O O O O O O O Hf Hf Hf Hf O O O O O Hf O O Hf O O O O Hf O O O Hf Hf O O O Hf O O O Be Be O O O Be O Y O Y Be O Be O O Be O", "tags": "10001011101011000110110111110011001110110101000100010101111001010000100011221212111121222222212221121212211211221112122212211111111212221122122111111111111111111", "positions_angstrom": [[9.502, 2.49, 10.608], [0.514, 7.755, 8.099], [7.578, 5.099, 6.137], [5.448, 2.96, 7.491], [10.124, 10.452, 11.15], [6.96, 9.418, 5.92], [9.083, 8.013, 11.688], [8.542, 6.235, 13.768], [2.638, 0.548, 9.548], [1.35, 4.02, 5.553], [4.591, 9.392, 12.867], [0.034, 3.964, 6.537], [1.298, 1.443, 9.733], [5.798, 8.817, 15.046], [3.249, 5.728, 5.783], [6.077, 6.374, 8.391], [7.47, 6.648, 5.564], [9.9, 6.162, 9.89], [10.256, 1.167, 10.082], [3.808, 7.034, 6.547], [7.968, 2.584, 11.133], [8.178, 2.475, 12.759], [5.039, 7.69, 5.718], [8.133, 1.086, 13.695], [1.02, 7.275, 11.617], [7.864, 9.541, 10.173], [6.952, 1.392, 10.679], [5.816, 4.556, 10.634], [6.71, 7.757, 7.824], [0.316, 5.029, 7.729], [6.649, 0.027, 9.829], [4.116, 9.342, 11.313], [4.504, 6.445, 7.921], [2.979, 3.756, 7.624], [8.706, 5.121, 14.954], [3.034, 0.032, 11.033], [9.467, 5.655, 12.508], [4.164, 3.02, 8.448], [10.009, 6.737, 11.4], [6.8, 1.274, 14.556], [4.05, 3.232, 5.3], [2.01, 6.159, 9.478], [5.555, 2.891, 5.885], [8.797, 9.558, 11.479], [9.461, 0.794, 8.731], [3.743, 1.508, 8.857], [9.966, 0.881, 7.202], [5.326, 9.749, 10.31], [0.534, 10.145, 6.889], [2.902, 4.169, 6.033], [2.411, 9.718, 8.628], [6.021, 6.048, 9.981], [6.595, 4.036, 5.373], [7.315, 3.923, 10.566], [0.008, 2.388, 6.925], [1.356, 6.495, 14.524], [5.435, 4.477, 12.207], [2.858, 5.49, 11.915], [3.495, 7.909, 10.899], [0.559, 6.25, 8.74], [9.084, 4.483, 5.972], [0.328, 7.697, 14.908], [1.488, 8.949, 7.543], [4.665, 3.786, 9.785], [8.576, 0.774, 6.392], [6.12, 1.372, 5.71], [6.996, 5.216, 7.673], [7.029, 0.372, 6.646], [2.418, 6.691, 10.974], [2.605, 8.134, 6.657], [6.599, 0.377, 8.27], [6.583, 7.89, 6.2], [1.681, 1.84, 17.067], [0.254, 7.344, 16.543], [6.445, 5.402, 22.38], [1.526, 0.154, 20.574], [6.852, 1.923, 17.153], [2.637, 8.901, 20.856], [5.922, 3.654, 16.599], [9.303, 3.652, 20.375], [3.982, 2.312, 13.708], [1.684, 5.63, 17.047], [0.387, 0.265, 16.704], [9.671, 3.628, 18.316], [4.003, 1.904, 22.344], [1.69, 9.066, 17.109], [0.051, 0.15, 21.961], [4.056, 0.154, 20.38], [9.252, 1.903, 22.335], [2.64, 1.904, 20.864], [7.887, 5.401, 20.852], [9.25, 5.406, 22.331], [6.446, 8.897, 22.38], [5.654, 1.703, 18.665], [1.194, 1.902, 22.388], [5.302, 0.148, 21.965], [4.053, 3.651, 20.38], [8.14, 8.923, 18.709], [7.928, 7.24, 16.74], [6.772, 3.649, 20.573], [4.19, 7.156, 18.222], [5.3, 7.149, 21.958], [0.17, 8.924, 18.463], [5.301, 3.65, 21.966], [7.889, 1.901, 20.857], [8.071, 5.322, 18.55], [2.82, 5.63, 18.649], [1.523, 3.652, 20.574], [8.108, 0.118, 16.79], [5.412, 8.798, 18.123], [9.301, 7.15, 20.368], [6.773, 0.15, 20.57], [8.493, 3.381, 16.694], [1.538, 1.584, 14.897], [2.951, 5.457, 13.92], [0.048, 3.652, 21.963], [6.83, 9.024, 16.751], [2.637, 5.403, 20.858], [1.193, 5.404, 22.382], [9.305, 0.155, 20.373], [0.075, 5.516, 18.342], [4.051, 7.149, 20.374], [6.446, 1.898, 22.384], [4.344, 0.285, 18.306], [8.245, 1.907, 18.731], [0.719, 3.687, 16.654], [9.466, 0.171, 18.295], [8.085, 10.235, 12.777], [9.365, 7.574, 14.27], [2.835, 7.393, 16.712], [0.238, 1.913, 18.497], [0.048, 7.151, 21.955], [5.386, 6.01, 17.01], [1.52, 7.152, 20.563], [4.003, 8.899, 22.33], [7.887, 8.9, 20.85], [7.31, 5.193, 16.682], [2.919, 8.954, 18.727], [6.771, 7.151, 20.563], [1.195, 8.898, 22.38], [9.375, 7.265, 18.25], [9.252, 8.902, 22.325], [4.001, 5.404, 22.335], [5.575, 0.378, 16.612], [5.097, 8.187, 13.828], [0.428, 0.352, 15.037], [5.014, 4.639, 14.468], [9.577, 1.16, 14.457], [7.006, 6.454, 13.478], [4.933, 3.51, 13.415], [2.885, 1.733, 18.619], [4.765, 0.375, 14.621], [1.669, 3.806, 13.724], [10.219, 3.378, 14.617], [5.619, 5.759, 13.438], [3.132, 4.668, 15.992], [2.449, 2.504, 13.996], [4.434, 6.849, 13.623], [0.913, 9.206, 14.871], [4.736, 4.675, 16.106], [3.004, 0.11, 16.604]]}, "run_times": ["melt and quench of 2 cells with the learned potential PET-MAD, 64 runs (161 atoms): 2,073 to 7,025 s each on 4 vCPUs (AMD EPYC, Intel Xeon).", "r²SCAN relaxation, 128 runs (161 atoms): 112 to 794 s each on 16 vCPUs (AMD EPYC, Intel Xeon).", "HSE06 single point, 4 runs (161 atoms): 350 to 705 s each on 16 vCPUs (AMD EPYC, Intel Xeon)."]}